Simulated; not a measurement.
{"formula": "MgSc4S5", "space_group": "I4/m", "property": "optical response and colour of a metal", "method": {"name": "r²SCAN", "program": "dft", "known_error": "In our tests on 21 metals, its reflectance near 633 nm missed the measured one by 4 percentage points in the median, but by 19 to 28 in copper, TiN and AuAl₂, and in an earlier test by 38 in VN."}, "notes": ["The spectrum is that of independent particles, without local fields or spin–orbit coupling. The free electrons' damping isn't calculated, but taken as 0.1 eV. The transitions between bands are smeared by 0.1 eV, and their lifetimes, which would smooth peaks and dips, are left out.", "A reflectance is a flat surface's at normal incidence, and the colour is that of its mirror reflection in daylight. They and ε are means over polarisations. The film is free-standing and has that mean ε, and the sunlight is AM1.5G. The sphere is far smaller than the wavelength, and a value for a range is a mean over photon energy. The dip is the lowest clear local minimum from 390 to 750 nm, and its place is only rough.", "The lowest plasmon is taken as the first energy at which ε₁ rises through zero with an ε₂ under 2, or under 5 if that zero is sharp. The strongest peak of energy loss can lie far higher."], "structure": {"cell": {"a": 8.239, "c": 5.208}, "sites": [["Mg", "2a", 0, 0, 0], ["Sc", "8h", 0.198, 0.3992, 0], ["S", "2b", 0, 0, 0.5], ["S", "8h", 0.097, 0.7058, 0]], "relaxed_in": "r²SCAN", "starting_structure": "a calculated one from the Alexandria database"}, "values": {"unscreened_plasma_energy_of_free_electrons_eV": 4.48, "least_unscreened_plasma_energy_over_polarisations_eV": 3.88, "polarisation_of_plasmon_and_onset": "along c", "lowest_plasmon_eV": 2.53, "interband_onset_eV": null, "width_of_clear_window_above_plasmon_eV": 1.28, "reflectance_percent": {"450 nm": 3, "550 nm": 54, "633 nm": 71, "650 nm": 73}, "permittivity_at_633_nm": {"ε1": -4.5, "ε2": 2.3}, "dip_in_reflectance": {"wavelength_nm": 440, "reflectance_percent": 3}, "interband_ε2": {"0.5 eV": 59, "0.75 eV": 35, "1 eV": 11, "1.25 eV": 5.9, "1.5 eV": 3.9, "2 eV": 2.0, "3 eV": 0.59, "5 eV": 5.9}, "plasmonic_quality_−ε1/ε2_at_633_nm": 1.9, "colour_CIELAB": {"L*": 78, "a*": -1, "b*": 72, "C*": 72}, "sunlight_absorbed_by_an_opaque_piece_percent": 36, "daylight_through_a_10_nm_film_percent": 81, "width_of_hyperbolic_range_eV": 0.0, "absorption_of_a_small_sphere_in_water_um2_per_um3": {"400 to 700 nm": 44, "700 to 1350 nm": 7.7}, "mean_interband_ε2_from_800_to_2500_nm": 21}, "ground_state": {"method": "r²SCAN", "program": "dft", "energy_above_hull_meV_per_atom": 49, "magnetic_order": "none"}, "notes_on_the_results": {"notes": ["The free electrons' plasma energy is 4.48 eV (3.9 across c and 5.5 along c). The plasmon is given for light polarised along c, where the crystal conducts best. With the transitions between bands, the lowest plasmon lies at 2.53 eV, where that polarisation's ε₁ rises through zero and ε₂, with the free electrons' part, is 1.0. By axis, the lowest plasmons are: 2.62 eV across c and 2.53 eV along c.", "For light polarised along c, the ε₂ of the transitions between bands is already over 1 at 0.3 eV, the lowest energy that is looked at, so no onset is given. But it falls under 1 higher up. Counting only energies below 5 eV, it stays there longest from 2.40 eV, and that stretch ends at 3.81 eV. It stays under 1 from the plasmon up to 3.81 eV, which is a clear window of 1.28 eV.", "At 633 nm, depending on the polarisation, it reflects 69% across c and 74% along c, a contrast of 5 points.", "Between 0.5 and 5 eV, a small sphere of it in water absorbs with its most prominent peak at 2.03 eV, where its cross-section for each volume is 97 μm² per μm³ and ε is −2.9 + 1.4i for the polarisation that absorbs most. The sphere's plasmon needs ε₁ near −3.5 and a small ε₂.", "From 7.84 eV to 8 eV, the highest that is looked at, ε₁ is negative for one polarisation and positive for another, and that is the widest of several such stretches. But to count as hyperbolic it has to be larger in size than ε₂ in both, and no such range is 0.05 eV wide. Within that stretch it comes nearest at 7.99 eV, where ε is −0.28 + 6.7i across c and 1.9 + 7.0i along c."]}, "run_times": {"this_property": ["r²SCAN single point with independent-particle optics (10 atoms, 320 k-points, 80-point k-mesh for the optics, 118 bands, k·p interpolation between the k-points): 50 s on 4 vCPUs (AMD EPYC)."]}}